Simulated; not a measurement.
{"formula": "DySnF7", "space_group": "P2_1", "property": "band gap", "method": {"name": "HSE06, without phonons or spin–orbit coupling, but for the values that name the coupling", "program": "our DFT code"}, "notes": ["Real 4f levels can lie within the gap, and absorb light below it.", "Coordinates of k are in the reciprocal axes of the conventional cell.", "The remaining notes are on the crystal's structure and ground state.", "Dy is calculated as trivalent, with its 4f electrons held in the core, so their moment and levels are left out. Its PAW file is pslibrary's, regenerated with an added f projector that was set by agreement with VASP.", "The ground state's values with spin–orbit coupling are our DFT code's without it, plus the changes that VASP finds in r²SCAN, since our DFT code can't add it with our PAW files that hold 4f electrons in the core."], "caution": "Some of these results are doubtful; see the notes after them.", "values": {"band_gap_eV": 7.45, "gap_type": "direct", "valence_top_at": "Γ", "conduction_bottom_at": "Γ", "least_direct_gap_eV": 7.45, "band_gap_with_spin_orbit_eV": 7.45, "least_direct_gap_with_spin_orbit_eV": 7.45}, "structure": {"cell": {"a": 5.954, "b": 5.659, "c": 8.113, "beta": 102.56}, "sites": [["Dy", "2a", 0.1568, 0, 0.1882], ["Sn", "2a", 0.3114, 0.0087, 0.7258], ["F", "2a", 0.0409, 0.6994, 0.0208], ["F", "2a", 0.0511, 0.7884, 0.707], ["F", "2a", 0.1097, 0.2899, 0.7092], ["F", "2a", 0.2646, 0.0016, 0.4792], ["F", "2a", 0.3683, 0.0091, 0.9737], ["F", "2a", 0.4329, 0.7312, 0.268], ["F", "2a", 0.4575, 0.2532, 0.2596]], "relaxed_in": "r²SCAN", "starting_structure": "a guess, made by putting other elements into another crystal's structure, and relaxing or resizing it with learned potentials"}, "ground_state": {"method": "r²SCAN", "program": "our DFT code", "energy_above_hull_meV_per_atom": 8, "band_gap_eV": 6.01, "band_gap_with_spin_orbit_eV": 6.01, "magnetic_order_without_4f_moments": "none"}, "notes_on_the_results": {"notes": ["The valence bands are as high at the zone-boundary point k = (0.5, 0, 0), to within 0.01 eV.", "Spin–orbit coupling doesn't change the gap in VASP's r²SCAN on this structure, and so is taken not to change HSE06's. That is only an estimate. The least direct gap with it is estimated in the same way. The coupling can't be added in our DFT code, since our PAW files with 4f electrons in the core are only scalar-relativistic.", "The remaining notes are on the crystal's structure and ground state.", "The crystal lies 8 meV per atom above another structure of this formula, one built by analogy with a form of YSnF₇, in space group P2_1/c."], "on_the_method": {"known_error": "In our tests on 19 halides to which it gave over 6 eV, HSE06 was 2 eV narrower than the measured gap on average."}}, "run_times": {"this_property": ["Our DFT code, HSE06 single point with band energies (18 atoms, 24 k-points, bands at 4 k-points): 1.7 min on 16 vCPUs (Intel Xeon)."]}}